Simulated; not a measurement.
{"material": "HfO2 with S on 1.56% of the anion sites, stress-free", "series": ["Fluorite oxides with 1 S on anion sites, in a cell of 32 formula units, stress-free: the host changes", "HfO2 with n S on anion sites, in a cell of 32 formula units, stress-free: the number n changes"], "method": "Plane-wave PAW DFT in our DFT code, with static nuclei, in a neutral periodic cell of 32 formula units, Hf32O63S. Structures were searched with the learned potential PET-MAD, which also proposed the steps, and relaxed on r²SCAN+rVV10's forces at the k-point (¼, ¼, ¼). Values in r²SCAN, PBEsol and LDA are each relaxed again in that functional, on its own lattice, and HSE06's are single points on the r²SCAN+rVV10 structures. Energies, gaps and charges are taken on four k-points that include Γ, after a search for lower electronic states, which also tries spin in the main method, and in the others if the gap is narrow. A gap is between the last filled and the first empty level there, a defect's included. The smooth cutoff is centred at 570 eV, or 510 eV in HSE06. The cell's edges are free and its angles held, but for the monoclinic phase's own. The polar phase's long axis is a, its polar and spacer layers alternate along b, and its polar axis is c. Space groups are those of the pure oxides. Each phase was tested for a plateau by relaxing its atoms further, towards 0.001 eV/Å, and then its cell if they moved, and any fall of over 0.5 meV per formula unit was kept. Coordinations are Hoppe's effective ones, with their weighted bond lengths. PET-MAD tried each compensating vacancy or guest anion on each site in turn, separately in each stress-free phase. The search for the tetragonal phase leans against forms in which Hf and Zr lose their eighth bond, and of two searches for a sevenfold phase, one that keeps it whole is preferred to one that half collapses. Two cells' levels are lined up by the mean electrostatic potential at their O atoms. There is no vibrational, surface or interface energy.", "known_errors": ["The checks against measurements give mean differences, for r²SCAN+rVV10 unless another method is named. Our marks were set beforehand. A value's is in brackets, and changes between compositions or stresses have to be within 50% of their size, with 80% going the right way.", "The polar phase's lattice constants, against measured ones of HfO2 with Ce, Y or Zr and of ZrO2: 0.6% off on 16 values (mark 1%). This met our marks.", "The HSE06 gap, against a film of Hf0.5Zr0.5O2: 6% too high on 1 value (mark 10%). This met our marks.", "The tetragonal phase's energy over the monoclinic's at 0 K, against the heats of that change in hot HfO2 and ZrO2: 28% too high on 2 values (mark 30%); the change is 98% off. This missed our marks.", "Whether the dopants with which one lab found a high remanent polarisation (Y, La, Sr, Ba, Nd, Sm and Er) favour polar over monoclinic HfO2, at 6.25%, more than those with a low one (Al, Ga, In, Mg, Co and Ni): 42 of 42 pairs go the right way. This met our marks. The order within either group wasn't tested.", "Which way HfO2's phases move with more Y, Sr, Ba, Mg or Ce, against experiment: 5 of 6 go the right way. This met our marks. The wrong one is Mg's.", "Other dopants weren't checked, nor the effects of vacancies or strain.", "VASP's r²SCAN+rVV10 differs by 6% on 23 energies (of 36 meV per formula unit on average).", "In undoped crystals, on 33 energies (of 47 meV per formula unit on average), the differences from the RPA are 6% for r²SCAN+rVV10, 33% for r²SCAN, 13% for PBEsol, 35% for LDA and 50% for HSE06.", "A doped cell's stress-free phases are searched twice, the second time harder. So a lower form may remain.", "Another quasi-random arrangement of the dopants changed 84 energies between phases by 24% on average, and 28 meV per formula unit at most."], "doubts": ["Some of these results are doubtful; see the notes after them."], "energy_over_the_polar_phase_meV_per_formula_unit": {"monoclinic (P2₁/c)": {"r²SCAN+rVV10": -46.7, "r²SCAN": -61.4, "PBEsol": -60.8, "LDA": -51.5, "HSE06": -67.7, "methods_agree_on_the_sign": "yes"}, "antipolar orthorhombic (Pbca)": {"r²SCAN+rVV10": -21.5, "r²SCAN": -18.1, "PBEsol": -18.6, "LDA": -20.3, "HSE06": -15.9, "methods_agree_on_the_sign": "yes"}, "tetragonal (P4₂/nmc)": {"r²SCAN+rVV10": 80.0, "r²SCAN": 68.5, "PBEsol": 70.6, "LDA": 73.9, "HSE06": 66.1, "methods_agree_on_the_sign": "yes"}, "non-polar orthorhombic (Pbcn)": {"r²SCAN+rVV10": 48.5, "r²SCAN": 3.2, "PBEsol": 46.9, "LDA": 105.6, "HSE06": -21.1, "methods_agree_on_the_sign": "no"}}, "lowest_of_these": {"r²SCAN+rVV10": "monoclinic", "r²SCAN": "monoclinic", "PBEsol": "monoclinic", "LDA": "monoclinic", "HSE06": "monoclinic"}, "changes": {"from": "HfO2, stress-free", "the monoclinic (P2₁/c) phase's energy over the polar phase's, in meV per formula unit": {"r²SCAN+rVV10": -2.5, "r²SCAN": 0.3, "PBEsol": 0.0, "LDA": -1.9, "HSE06": 1.6, "methods_agree_on_the_sign": "too close to tell"}, "the antipolar orthorhombic (Pbca) phase's energy over the polar phase's, in meV per formula unit": {"r²SCAN+rVV10": -1.7, "r²SCAN": -2.1, "PBEsol": -1.9, "LDA": -1.7, "HSE06": -2.5, "methods_agree_on_the_sign": "too close to tell"}, "the tetragonal (P4₂/nmc) phase's energy over the polar phase's, in meV per formula unit": {"r²SCAN+rVV10": -1.3, "r²SCAN": -14.2, "PBEsol": -4.7, "LDA": 5.6, "HSE06": -11.1, "methods_agree_on_the_sign": "no"}, "the non-polar orthorhombic (Pbcn) phase's energy over the polar phase's, in meV per formula unit": {"r²SCAN+rVV10": -17.4, "r²SCAN": -17.2, "PBEsol": -15.7, "LDA": -17.4, "HSE06": -17.0, "methods_agree_on_the_sign": "yes"}, "the polar phase's gap, in eV": {"r²SCAN+rVV10": -0.92, "r²SCAN": -0.92, "PBEsol": -0.85, "LDA": -0.91, "HSE06": -1.12, "methods_agree_on_the_sign": "yes"}, "the polar phase's last filled and first empty levels, in eV": {"HSE06": [0.98, -0.14]}}, "phases": {"polar orthorhombic (Pca2₁)": {"search": "PET-MAD relaxed 91 starts, of which 91 kept this phase, and r²SCAN+rVV10 refined 2.", "r²SCAN+rVV10": {"a_b_c_A": [5.248, 5.037, 5.051], "volume_per_cation_site_A3": 33.38, "by_element": {"Hf": {"coordination": 6.7, "bond_A": 2.137, "bader_charge_e": 2.72}, "O": {"coordination": 3.4, "bond_A": 2.134, "bader_charge_e": -1.36}, "S": {"coordination": 3.2, "bond_A": 2.417, "bader_charge_e": -1.15}}, "mean_anion_shifts_from_fluorite_A": {"tetragonal_along_a": 0.357, "polar_along_c": 0.3, "antipolar_along_c": 0.301}, "rms_shift_from_the_pure_phase_A": 0.09}, "r²SCAN": {"a_b_c_A": [5.264, 5.049, 5.068]}, "PBEsol": {"a_b_c_A": [5.245, 5.036, 5.048]}, "LDA": {"a_b_c_A": [5.199, 4.996, 5.003]}, "gap_eV": {"r²SCAN+rVV10": 4.06, "r²SCAN": 4.06, "PBEsol": 3.53, "LDA": 3.46, "HSE06": 5.02}, "lowest_sites_found": [{"what": "S", "bonded_sites": ["Hf", "Hf", "Hf"]}]}, "monoclinic (P2₁/c)": {"search": "PET-MAD relaxed 91 starts, of which 91 kept this phase, and r²SCAN+rVV10 refined 4.", "r²SCAN+rVV10": {"a_b_c_A": [5.229, 5.096, 5.219], "angles_deg": [90.0, 90.0, 99.0], "volume_per_cation_site_A3": 34.33, "by_element": {"Hf": {"coordination": 6.7, "bond_A": 2.132, "bader_charge_e": 2.71}, "O": {"coordination": 3.4, "bond_A": 2.131, "bader_charge_e": -1.36}, "S": {"coordination": 3.2, "bond_A": 2.444, "bader_charge_e": -1.16}}}, "r²SCAN": {"a_b_c_A": [5.265, 5.119, 5.22], "angles_deg": [90.0, 90.0, 99.3]}, "PBEsol": {"a_b_c_A": [5.243, 5.102, 5.211], "angles_deg": [90.0, 90.0, 99.4]}, "LDA": {"a_b_c_A": [5.185, 5.053, 5.176], "angles_deg": [90.0, 90.0, 99.3]}, "gap_eV": {"r²SCAN+rVV10": 3.88, "r²SCAN": 3.87, "PBEsol": 3.29, "LDA": 3.2, "HSE06": 4.82}, "last_filled_and_first_empty_levels'_shifts_from_the_polar_phase_eV": {"HSE06": [-0.04, -0.24]}, "lowest_sites_found": [{"what": "S", "bonded_sites": ["Hf", "Hf", "Hf"]}]}, "antipolar orthorhombic (Pbca)": {"search": "PET-MAD relaxed 91 starts, of which 91 kept this phase, and r²SCAN+rVV10 refined 2.", "r²SCAN+rVV10": {"a_b_c_A": [5.238, 5.01, 5.057], "volume_per_cation_site_A3": 33.18, "by_element": {"Hf": {"coordination": 6.8, "bond_A": 2.139, "bader_charge_e": 2.72}, "O": {"coordination": 3.5, "bond_A": 2.135, "bader_charge_e": -1.36}, "S": {"coordination": 3.2, "bond_A": 2.421, "bader_charge_e": -1.15}}}, "r²SCAN": {"a_b_c_A": [5.248, 5.025, 5.072]}, "PBEsol": {"a_b_c_A": [5.236, 5.009, 5.054]}, "LDA": {"a_b_c_A": [5.195, 4.966, 5.009]}, "gap_eV": {"r²SCAN+rVV10": 3.94, "r²SCAN": 3.94, "PBEsol": 3.4, "LDA": 3.32, "HSE06": 4.89}, "last_filled_and_first_empty_levels'_shifts_from_the_polar_phase_eV": {"HSE06": [-0.06, -0.19]}, "lowest_sites_found": [{"what": "S", "bonded_sites": ["Hf", "Hf", "Hf"]}]}, "tetragonal (P4₂/nmc)": {"search": "PET-MAD relaxed 171 starts, of which 37 kept this phase, and r²SCAN+rVV10 refined 10.", "r²SCAN+rVV10": {"a_b_c_A": [5.239, 5.092, 5.083], "volume_per_cation_site_A3": 33.9, "by_element": {"Hf": {"coordination": 6.3, "bond_A": 2.124, "bader_charge_e": 2.72}, "O": {"coordination": 3.2, "bond_A": 2.124, "bader_charge_e": -1.36}, "S": {"coordination": 3.9, "bond_A": 2.499, "bader_charge_e": -1.19}}, "rms_shift_from_the_pure_phase_A": 0.28, "share_of_Hf_and_Zr_with_eight_bonds_of_those_that_vacancies_allow": 0.5}, "r²SCAN": {"a_b_c_A": [5.323, 5.127, 5.132]}, "PBEsol": {"a_b_c_A": [5.249, 5.108, 5.093]}, "LDA": {"a_b_c_A": [5.15, 5.046, 5.036]}, "gap_eV": {"r²SCAN+rVV10": 4.26, "r²SCAN": 4.3, "PBEsol": 3.68, "LDA": 3.6, "HSE06": 5.23}, "last_filled_and_first_empty_levels'_shifts_from_the_polar_phase_eV": {"HSE06": [-0.16, 0.05]}, "lowest_sites_found": [{"what": "S", "bonded_sites": ["Hf", "Hf", "Hf", "Hf"]}]}, "non-polar orthorhombic (Pbcn)": {"search": "PET-MAD relaxed 91 starts, of which 91 kept this phase, and r²SCAN+rVV10 refined 2.", "r²SCAN+rVV10": {"a_b_c_A": [5.722, 4.922, 5.215], "volume_per_cation_site_A3": 36.72, "by_element": {"Hf": {"coordination": 5.8, "bond_A": 2.085, "bader_charge_e": 2.73}, "O": {"coordination": 2.9, "bond_A": 2.083, "bader_charge_e": -1.37}, "S": {"coordination": 3.7, "bond_A": 2.483, "bader_charge_e": -1.2}}}, "r²SCAN": {"a_b_c_A": [5.747, 4.927, 5.232]}, "PBEsol": {"a_b_c_A": [5.722, 4.925, 5.21]}, "LDA": {"a_b_c_A": [5.65, 4.903, 5.157]}, "gap_eV": {"r²SCAN+rVV10": 4.43, "r²SCAN": 4.4, "PBEsol": 3.87, "LDA": 3.87, "HSE06": 5.39}, "last_filled_and_first_empty_levels'_shifts_from_the_polar_phase_eV": {"HSE06": [-0.36, 0.01]}, "lowest_sites_found": [{"what": "S", "bonded_sites": ["Hf", "Hf", "Hf"]}]}}, "r²SCAN+rVV10_structure_of_the_polar_phase": {"cell_A": [[10.496, 0.0, 0.0], [0.0, 10.073, 0.0], [0.0, 0.0, 10.102]], "fractional_positions": {"Hf": "0.0145 0.0087 0.0041; 0.0146 0.0077 0.5013; 0.9842 0.2410 0.2518; 0.9779 0.2453 0.7493; 0.0176 0.5104 0.9972; 0.0146 0.5067 0.4993; 0.9834 0.7409 0.2483; 0.9849 0.7440 0.7478; 0.2327 0.0065 0.2505; 0.2228 0.0390 0.7588; 0.2663 0.2457 0.0064; 0.2658 0.2430 0.4987; 0.2321 0.5094 0.2435; 0.2354 0.5121 0.7477; 0.2695 0.7451 0.9920; 0.2636 0.7323 0.4852; 0.5162 0.0072 0.0029; 0.5129 0.0051 0.5027; 0.4843 0.2387 0.2521; 0.4838 0.2423 0.7521; 0.5172 0.5060 0.0022; 0.5177 0.5058 0.4985; 0.4836 0.7395 0.2468; 0.5009 0.7297 0.7535; 0.7328 0.0071 0.2520; 0.7329 0.0081 0.7509; 0.7660 0.2401 0.0019; 0.7640 0.2374 0.4992; 0.7339 0.5076 0.2506; 0.7380 0.5060 0.7517; 0.7690 0.7411 0.0012; 0.7669 0.7404 0.4998", "O": "0.1329 0.1459 0.1287; 0.1168 0.1429 0.3771; 0.1254 0.1558 0.6241; 0.1111 0.1554 0.8811; 0.0659 0.4099 0.1786; 0.1834 0.4105 0.4293; 0.0643 0.4134 0.6842; 0.1867 0.4143 0.9333; 0.1328 0.6480 0.1197; 0.1160 0.6410 0.3684; 0.1293 0.6409 0.6158; 0.1185 0.6457 0.8712; 0.0618 0.9130 0.1865; 0.1812 0.9066 0.4313; 0.0562 0.9233 0.6879; 0.1848 0.9232 0.9469; 0.3835 0.1040 0.1279; 0.3654 0.1032 0.3771; 0.3788 0.1059 0.6279; 0.3651 0.1088 0.8797; 0.3168 0.3383 0.1850; 0.4348 0.3362 0.4339; 0.3141 0.3384 0.6845; 0.4362 0.3363 0.9363; 0.3812 0.6044 0.1215; 0.3689 0.5987 0.3687; 0.3862 0.6007 0.6199; 0.3761 0.5962 0.8737; 0.3142 0.8363 0.1832; 0.4317 0.8363 0.4302; 0.4449 0.8314 0.9439; 0.6333 0.1438 0.1269; 0.6153 0.1418 0.3770; 0.6297 0.1432 0.6263; 0.6156 0.1424 0.8761; 0.5654 0.4093 0.1841; 0.6847 0.4084 0.4307; 0.5664 0.4103 0.6833; 0.6843 0.4077 0.9315; 0.6336 0.6438 0.1264; 0.6168 0.6447 0.3760; 0.6374 0.6396 0.6257; 0.6254 0.6404 0.8796; 0.5659 0.9109 0.1846; 0.6827 0.9098 0.4337; 0.5660 0.9061 0.6819; 0.6860 0.9100 0.9327; 0.8824 0.1058 0.1273; 0.8662 0.1030 0.3757; 0.8781 0.1049 0.6248; 0.8654 0.1059 0.8758; 0.8162 0.3387 0.1825; 0.9333 0.3359 0.4328; 0.8138 0.3383 0.6789; 0.9308 0.3426 0.9297; 0.8835 0.6042 0.1245; 0.8670 0.6040 0.3746; 0.8834 0.6046 0.6248; 0.8702 0.6066 0.8739; 0.8153 0.8383 0.1828; 0.9338 0.8372 0.4333; 0.8140 0.8370 0.6831; 0.9362 0.8384 0.9331", "S": "0.2958 0.8246 0.7104"}}, "notes_on_the_results": {"doubts": ["The cell that is listed as tetragonal is so only on average. It has distorted with the cell's own period, and only 50% of the Hf and Zr that could have eight bonds keep them. An undistorted tetragonal phase would lie higher."]}, "run_times": ["one phase's search with PET-MAD, and its r²SCAN+rVV10 relaxations in our DFT code, 10 runs (96 atoms): 240 to 3,452 s each on 8 vCPUs (AMD EPYC 9755, Intel Xeon, Intel Xeon 6975P-C).", "tighter r²SCAN+rVV10 relaxations of the phases in our DFT code, 5 runs (96 atoms): 59 to 95 s each on 8 vCPUs (AMD EPYC 9755).", "r²SCAN+rVV10 single points in our DFT code, with a search for lower electronic states and Bader charges (96 atoms): 2,200 s on 8 vCPUs (AMD EPYC 9755).", "the phases, bands and saddle relaxed again in r²SCAN, in our DFT code, with steps from PET-MAD (96 atoms): 2,299 s on 8 vCPUs (AMD EPYC 9755).", "tighter r²SCAN relaxations of the phases in our DFT code (96 atoms): 456 s on 8 vCPUs (AMD EPYC 9755).", "r²SCAN single points in our DFT code, with a search for lower electronic states (96 atoms): 1,393 s on 8 vCPUs (AMD EPYC 9755).", "the phases, bands and saddle relaxed again in PBEsol, in our DFT code, with steps from PET-MAD (96 atoms): 1,522 s on 8 vCPUs (AMD EPYC 9755).", "tighter PBEsol relaxations of the phases in our DFT code (96 atoms): 306 s on 8 vCPUs (AMD EPYC 9755).", "PBEsol single points in our DFT code, with a search for lower electronic states (96 atoms): 220 s on 8 vCPUs (AMD EPYC 9755).", "the phases, bands and saddle relaxed again in LDA, in our DFT code, with steps from PET-MAD (96 atoms): 2,040 s on 8 vCPUs (AMD EPYC 9755).", "tighter LDA relaxations of the phases in our DFT code (96 atoms): 222 s on 8 vCPUs (AMD EPYC 9755).", "LDA single points in our DFT code, with a search for lower electronic states (96 atoms): 271 s on 8 vCPUs (AMD EPYC 9755).", "HSE06 single points in our DFT code, with a search for lower electronic states, 2 runs (96 atoms): 80 to 91 s each on one H100."]}